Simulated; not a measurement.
{"formula": "AgHg2AlS4", "space_group": "I-42m", "property": "second-order optical susceptibility", "method": {"name": "r²SCAN perturbation theory to third order, for the electrons at low frequency with the ions held", "program": "The DFT code, with our own scripts for the figures over directions", "known_error": "In our tests on CdTe, ZnGeP₂, GaAs and ZnO, whose gaps in r²SCAN are under 1.5 eV, the largest entries were 1.2, 1.2, 1.35 and 3.2 times those measured with infrared light (ZnO's by Zu et al., arXiv:2304.14532), and a smaller entry was far rougher."}, "notes": ["The response has local fields but no excitons, and keeps r²SCAN's own gap, which is about 0.9 eV on its k-mesh, though a mesh can miss the band edges.", "d is half of χ⁽²⁾, in Voigt's notation with x, y and z along a, b and c. Symmetry, and Kleinman's at low frequency, gives the entries that aren't listed, and all change sign in the inverted crystal.", "A powder's d is Kurtz and Perry's root mean square over orientations, which ignores phase matching. The largest d is a size, without its sign.", "A direction in square brackets is a lattice vector's.", "The tests that give the known error had no compound of Hg.", "The values leave out spin–orbit coupling.", "The remaining notes are on the crystal's structure and ground state.", "r²SCAN puts Cu's and Ag's filled d levels too high, so such a compound's gap is typically 0.6 to 1.1 eV too narrow, and can close."], "structure": {"cell": {"a": 5.837, "c": 11.056}, "sites": [["Ag", "2a", 0, 0, 0], ["Hg", "4d", 0, 0.5, 0.25], ["Al", "2b", 0, 0, 0.5], ["S", "8i", 0.2283, 0.2283, 0.3865]], "relaxed_in": "r²SCAN", "starting_structure": "a calculated one, made by putting other elements into a structure from the Materials Project or the Crystallography Open Database and relaxing it with the learned potential PET-OMat"}, "values": {"powder_d_pm_per_V": 32.3, "largest_d_with_pump_and_harmonic_polarised_alike_pm_per_V": 44.2, "light_polarised_for_that_d": "along [221]", "d_pm_per_V": {"d14": -38.3}, "refractive_indices_for_light_polarised": {"across c": 2.65, "along c": 2.619}, "miller_ratio_pm_per_V": 0.152}, "ground_state": {"method": "r²SCAN", "program": "dft", "energy_above_hull_meV_per_atom": 22, "magnetic_order": "none"}, "notes_on_the_results": {"notes": ["Miller's ratio is the powder's d over the cube of the mean linear susceptibility. The run bounds its own numerical error at 0.03 pm/V in an entry of d."]}, "run_times": {"this_property": ["r²SCAN DFPT Raman tensors and χ⁽²⁾ with their ground state (8 atoms, 4×4×4 k-mesh, 9×9×9 k-mesh for the density and further k-points of its own for the field's response): 3.4 min on 16 vCPUs (AMD EPYC)."]}}